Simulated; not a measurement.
{"formula": "CsErCdSe3", "space_group": "Cmcm", "property": "relaxed structure and formation energy", "method": {"name": "r²SCAN+rVV10", "program": "our DFT code"}, "notes": ["A learned potential took the relaxation's first steps, and DFT finished it. No distortion of lower symmetry was looked for, except any that an order of spins or orbitals brings, so the crystal may be unstable against one.", "The hull is built from a list of measured and predicted phases of these elements, in the same method. Most of those were relaxed by a learned potential and then loosely by DFT, which in a few left the potential's cell as it was.", "A label such as Se1 counts that element's sites, in the structure's order.", "The formation energy is relative to bcc Cs, hcp Er (taken without spin, though weak 5d moments would lower that metal by about 20 meV per atom in r²SCAN with 4f frozen), hcp Cd and trigonal Se.", "Our list of phases has no other structure of this formula, so none was compared.", "Er is calculated as trivalent, with its 4f electrons held in the core, so their moment and levels are left out. Its PAW file is pslibrary's, regenerated with an added f projector that was set by agreement with VASP.", "Holding 4f in the core leaves false steps in formation energy from one lanthanide to the next. The energy above the hull mostly cancels these steps. A frozen 4f shell overstates the lanthanides' contraction. In our r²SCAN tests against measured cells, insulators' volumes were typically 2% too large with Pr or Nd and 1 to 2% too small with Dy to Tm, against 0.5% too large with Y, La or Lu.", "The gap in r²SCAN+rVV10 is usually too narrow, but the 4f levels that are left out, above all Pr's and Tb's, can really lie inside a wide gap, and make the real one narrower still."], "values": {"formation_energy_eV_per_atom": -1.603, "energy_above_hull_meV_per_atom": 0, "band_gap_eV": 2.67, "gap_is_direct": false, "least_direct_gap_eV": 2.69, "density_g_per_cm3": 5.88, "volume_Å3_per_atom": 30.56, "magnetic_order_without_4f_moments": "none", "dimensions_of_bonding": 3, "is_polar": false, "nearest_neighbours_Å": {"Cd–Se": 2.59, "Er–Se": 2.87, "Cs–Se": 3.6}, "neighbours": {"Cs": "8 Se (2 at 3.60, 2 at 3.76 and 4 at 3.79 Å)", "Er": "6 Se (4 at 2.87 and 2 at 2.90 Å) [ErSe₆ octahedron, angles 86 to 94°]", "Cd": "4 Se (2 at 2.59 and 2 at 2.66 Å) [CdSe₄ tetrahedron, angles 105 to 124°]", "Se1": "2 Cd at 2.66 Å, 2 Er at 2.90 Å and 2 Cs at 3.60 Å", "Se2": "1 Cd at 2.59 Å, 2 Er at 2.87 Å and 3 Cs (1 at 3.76 and 2 at 3.79 Å)"}, "shortest_distances_of_other_pairs_Å": {"Er–Cd": 3.53, "Cs–Cd": 3.98}, "lowest_mixture_of_other_formulas": [{"formula": "Cs2Cd3Se4", "space_group": "Ibam", "share_of_atoms": 0.5, "formation_energy_eV_per_atom": -1.053, "structure_is_by_analogy": true}, {"formula": "CsEr3Se5", "space_group": "Pnma", "share_of_atoms": 0.5, "formation_energy_eV_per_atom": -2.147, "structure_is_from": "the Materials Project"}], "energy_above_that_mixture_meV_per_atom": -3}, "structure": {"cell": {"a": 4.21, "b": 15.84, "c": 10.998}, "sites": [["Cs", "4c", 0, 0.2568, 0.25], ["Er", "4a", 0, 0, 0], ["Cd", "4c", 0, 0.5436, 0.25], ["Se", "4c", 0, 0.941, 0.25], ["Se", "8f", 0, 0.3801, 0.5421]], "relaxed_in": "r²SCAN+rVV10", "before_relaxation": {"source": "a calculated one from the Alexandria database", "space_group": "Cmcm", "cell": {"a": 4.272, "b": 16.375, "c": 11.14}, "sites": [["Cs", "4c", 0, 0.2555, 0.25], ["Er", "4a", 0, 0, 0], ["Cd", "4c", 0, 0.5402, 0.25], ["Se", "4c", 0, 0.9399, 0.25], ["Se", "8f", 0, 0.3837, 0.5433]]}}, "notes_on_the_results": {"notes": ["Through its 6 Se, Er shares edges with 2 Er and 4 Cd, and corners with 2 Er (Er–Se–Er 142°). Through its 4 Se, Cd shares edges with 4 Er, and corners with 2 Cd (Cd–Se–Cd 105°). That count leaves out Cs.", "The relaxed crystal is itself among the listed phases, one built by analogy with a form of CsDyCdSe₃.", "No moments survive from a start with parallel spins.", "The band gap is indirect, from Γ to the zone-boundary point k = (0, 1, 0). The least direct gap lies at Γ. Here k is in the reciprocal axes of the conventional cell."], "on_the_method": {"known_error": "On compounds with a large volume per atom in our tests, it missed measured formation enthalpies by 0.06 eV per atom and volumes by 1.7% on average. Its competing phases and elements may have used any of our builds. Put on one zero, their energies agreed within 0.13 meV per atom in nine of ten, but about one magnetic run in fifty ended in another state."}}, "run_times": {"relaxation_and_ground_state": ["The learned potential PET-OMat, first guess at the structure, which DFT may not use (12 atoms): 13 s on 4 vCPUs (AMD EPYC).", "Our DFT code, r²SCAN+rVV10 single point, 2 runs (12 atoms): 26 s (24 k-points, spin-polarised) and 30 s (120 k-points) on 4 vCPUs (Intel Xeon).", "Our DFT code, r²SCAN+rVV10 relaxation (12 atoms, 24 k-points, 6 steps): 30 s on 4 vCPUs (Intel Xeon).", "Our DFT code, r²SCAN+rVV10 single point with band energies (12 atoms, 48 k-points, bands at 49 k-points): 6 s on 16 vCPUs (AMD EPYC).", "Our DFT code, r²SCAN+rVV10 single point with band energies (12 atoms, 48 k-points, bands at 8 k-points): 20 s on 4 vCPUs (Intel Xeon).", "Together these used 9.5 vCPU-minutes."]}}